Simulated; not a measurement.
{"material": "amorphous Al₇₈Zr₂₂ oxide", "family": "amorphous high-κ oxides", "design": {"base": "Al", "second": "Zr", "second_percent": 22, "third": null, "third_percent": 0, "fourth": null, "fourth_percent": 0, "nitrogen": 0}, "nominal_atomic_percent": {"Al": 29.89, "O": 61.69, "Zr": 8.43}, "method": "One cell of this glass, which learned potentials quenched from the melt and DFT then relaxed. One cell's values scatter about the glass's. Springs kept the hot anions from pairing. So fast a quench leaves more disorder than a real glass has, and the composition may really crystallise or unmix. VASP then calculated the cells in r²SCAN+rVV10 at one k-point, without spin. A cell counts as relaxed if no force is over 0.15 eV/Å. A learned potential proposes how the ions follow a strain or a field, and directions in which it slides are pinned. That can leave one cell's modulus a fifth too high. The moduli are Voigt's averages, an upper bound. Neighbours are counted within 1.32 times the cation's usual distance to its three nearest anions, and their means are over the cations. The mean bond length averages each kind of bond's median. The formation energy is from the elements' crystals and molecules, whose runs had their own cutoff and k-meshes, with no correction. The electrons' responses are plain r²SCAN's. The spectrum is of independent electrons on a finer mesh, with the empty bands raised by HSE06's shift. Tauc's line is fitted where α is 30,000 to 200,000 per cm, and no gap is given where it ends well below the cells' lowest transitions. The index is at 633 nm, from ε∞ in a finite field, with that spectrum's dispersion.", "check_against_measurements": {"summary": "Against measurements on dense films and bulk glasses of oxides and oxynitrides, this method's mean error, and its root-mean-square error in a change, were: density 1% low and 5% (45 cases); Young's modulus 18% low and 21% (29 cases); index 1% high and 3% (34 cases); dielectric constant κ 3% low and 37% (76 cases); Tauc gap 13% low and 23% (31 cases, and 1 with no value). Over amorphous materials of all sorts, they were 1% high and 2% for 50 bond lengths, and 1% high and 13% for 53 coordination numbers. No formation energy or thermal conductivity was compared.", "properties": {"density": {"bar": "met", "least_change_taken_as_resolved": "12%"}, "Young's modulus": {"bar": "missed, with an error in a change of 21% (23% among films), against a bar of 11% and 64% for predicting no change", "least_change_taken_as_resolved": "26%"}, "refractive index": {"bar": "missed, with an error in a change of 4.1% among films, against a bar of 3.5% and 19% for predicting no change", "least_change_taken_as_resolved": "7%"}, "dielectric constant κ": {"bar": "missed, with an error in a change of 37% (45% among films), against a bar of 15% and 90% for predicting no change", "least_change_taken_as_resolved": "57%"}, "Tauc gap": {"bar": "missed, with an error in a change of 23%, against a bar of 9% and 39% for predicting no change", "least_change_taken_as_resolved": "26%"}, "mean bond length": {"bar": "missed, with an error in a change of 2.7% among films, against a bar of 2% and 22% for predicting no change", "least_change_taken_as_resolved": "4%"}, "mean coordination number": {"bar": "missed, with an error in a change of 13% (15% among films), against a bar of 10% and 69% for predicting no change", "least_change_taken_as_resolved": "17%"}}}, "atoms_in_the_cell": {"Al": 30, "O": 61, "Zr": 8}, "density_g_per_cm3": 3.969, "youngs_modulus_gpa": 180.989, "mean_coordination": 5.342, "mean_bond_length_angstrom": 1.915, "formation_energy_ev_per_atom": -3.336, "static_dielectric_constant": 13.73, "refractive_index": 1.835, "tauc_gap_ev": 5.451, "bulk_modulus_gpa": 149.417, "shear_modulus_gpa": 69.712, "electronic_dielectric_constant": 3.297, "hse06_gap_between_levels_at_gamma_ev": 5.249, "failures": [], "structure_from_the_learned_potential": {"cubic_cell_side_angstrom": 10.191, "positions_angstrom": {"Al": [[1.991, 0.035, 5.056], [1.449, 5.35, 4.567], [4.029, 6.715, 9.207], [0.908, 1.514, 7.035], [1.129, 7.719, 2.946], [7.648, 0.35, 3.826], [0.493, 4.296, 7.43], [3.38, 10.18, 0.462], [5.108, 6.737, 6.776], [0.065, 2.218, 4.363], [1.728, 7.361, 7.014], [5.342, 8.104, 1.126], [0.817, 10.176, 2.098], [5.55, 3.77, 1.463], [5.085, 9.711, 8.571], [3.214, 2.083, 8.063], [4.773, 4.098, 4.415], [9.302, 9.24, 6.179], [9.699, 2.748, 1.015], [9.099, 5.397, 3.012], [8.702, 6.542, 6.967], [7.573, 8.402, 9.028], [4.656, 0.984, 2.812], [8.494, 8.19, 1.462], [6.745, 0.652, 1.073], [2.632, 3.978, 10.125], [0.483, 9.368, 9.387], [6.644, 8.905, 6.369], [1.071, 6.552, 10.032], [3.672, 8.351, 4.648]], "O": [[3.75, 0.659, 9.034], [7.28, 7.038, 6.056], [0.279, 0.267, 5.768], [9.296, 3.131, 9.402], [1.649, 2.969, 8.077], [8.295, 1.544, 0.669], [1.576, 9.893, 0.488], [4.767, 6.443, 0.657], [5.236, 8.053, 5.45], [0.471, 3.907, 3.826], [0.253, 6.367, 3.691], [0.153, 0.631, 8.389], [7.285, 2.624, 7.655], [3.091, 1.194, 1.826], [5.963, 8.192, 7.994], [10.112, 2.789, 6.23], [6.961, 7.978, 0.483], [8.101, 9.483, 7.506], [3.971, 3.151, 9.361], [8.522, 1.847, 4.362], [1.631, 9.391, 3.45], [1.737, 1.714, 4.358], [9.007, 9.173, 9.918], [3.486, 7.075, 7.512], [1.291, 3.364, 0.888], [5.796, 2.045, 1.718], [7.632, 9.796, 2.242], [5.989, 0.721, 4.053], [3.693, 4.063, 1.459], [5.096, 5.548, 5.398], [6.553, 4.156, 0.024], [4.144, 2.501, 3.792], [5.021, 7.564, 2.898], [9.6, 6.644, 0.664], [2.616, 1.034, 6.645], [4.176, 8.566, 9.836], [6.083, 3.111, 5.247], [8.934, 4.264, 1.631], [5.558, 0.136, 6.894], [1.395, 5.528, 6.343], [5.573, 4.858, 2.944], [7.921, 9.317, 5.049], [10.013, 7.67, 6.53], [7.983, 4.927, 4.364], [7.962, 6.859, 2.72], [8.921, 4.814, 6.96], [4.388, 2.85, 6.984], [0.291, 5.32, 8.91], [1.236, 7.893, 8.78], [8.129, 6.748, 8.609], [2.334, 8.618, 5.874], [3.752, 10.136, 4.374], [0.208, 1.637, 2.368], [1.932, 6.965, 1.481], [5.011, 9.878, 1.507], [10.001, 8.72, 2.183], [5.33, 5.639, 8.195], [2.668, 7.047, 3.915], [2.956, 4.612, 3.872], [6.545, 0.234, 9.486], [2.633, 5.65, 9.633]], "Zr": [[2.261, 2.862, 2.746], [8.648, 5.137, 9.859], [8.37, 1.287, 8.878], [5.653, 3.734, 8.401], [3.629, 6.052, 2.298], [7.975, 3.403, 5.701], [4.757, 1.391, 5.583], [6.526, 6.568, 4.113]]}}, "structure_relaxed_by_dft": {"cubic_cell_side_angstrom": 10.171, "positions_angstrom": {"Al": [[2.006, 0.022, 5.047], [1.454, 5.362, 4.559], [4.028, 6.695, 9.197], [0.915, 1.502, 7.032], [1.106, 7.703, 2.941], [7.645, 0.346, 3.812], [0.492, 4.281, 7.425], [3.374, 10.153, 0.463], [5.082, 6.731, 6.763], [0.08, 2.208, 4.36], [1.735, 7.349, 6.989], [5.324, 8.089, 1.138], [0.85, 10.165, 2.099], [5.531, 3.771, 1.446], [5.077, 9.692, 8.553], [3.224, 2.077, 8.053], [4.761, 4.099, 4.4], [9.29, 9.214, 6.162], [9.668, 2.74, 1.022], [9.062, 5.393, 3.01], [8.692, 6.52, 6.95], [7.557, 8.383, 9.01], [4.644, 0.982, 2.811], [8.483, 8.187, 1.451], [6.728, 0.655, 1.073], [2.605, 3.945, 10.07], [0.477, 9.344, 9.365], [6.63, 8.887, 6.356], [1.066, 6.541, 10.008], [3.684, 8.321, 4.557]], "O": [[3.748, 0.656, 9.018], [7.267, 7.024, 6.052], [0.289, 0.259, 5.756], [9.268, 3.127, 9.38], [1.662, 2.972, 8.107], [8.282, 1.537, 0.676], [1.572, 9.867, 0.481], [4.772, 6.422, 0.669], [5.228, 8.041, 5.432], [0.468, 3.9, 3.83], [0.231, 6.355, 3.684], [0.155, 0.626, 8.377], [7.275, 2.59, 7.616], [3.07, 1.178, 1.828], [5.95, 8.177, 7.981], [10.117, 2.782, 6.235], [6.94, 7.966, 0.483], [8.094, 9.45, 7.492], [3.992, 3.146, 9.346], [8.52, 1.829, 4.367], [1.681, 9.349, 3.43], [1.747, 1.695, 4.349], [8.987, 9.149, 9.909], [3.474, 7.06, 7.51], [1.274, 3.357, 0.887], [5.78, 2.049, 1.709], [7.606, 9.77, 2.235], [5.997, 0.746, 4.041], [3.675, 4.042, 1.444], [5.068, 5.548, 5.381], [6.542, 4.151, 0.013], [4.141, 2.503, 3.778], [4.931, 7.588, 2.92], [9.582, 6.641, 0.673], [2.615, 1.032, 6.641], [4.164, 8.544, 9.823], [6.071, 3.13, 5.247], [8.904, 4.258, 1.636], [5.558, 0.138, 6.879], [1.393, 5.515, 6.34], [5.55, 4.861, 2.927], [7.91, 9.294, 5.035], [10.002, 7.647, 6.51], [7.952, 4.935, 4.361], [7.927, 6.862, 2.711], [8.896, 4.792, 6.955], [4.372, 2.857, 6.961], [0.288, 5.307, 8.903], [1.229, 7.879, 8.75], [8.124, 6.736, 8.592], [2.359, 8.588, 5.836], [3.77, 10.126, 4.353], [0.21, 1.634, 2.373], [1.916, 6.97, 1.471], [5.001, 9.863, 1.503], [9.974, 8.732, 2.208], [5.327, 5.64, 8.184], [2.629, 6.982, 3.92], [2.946, 4.587, 3.868], [6.531, 0.241, 9.468], [2.632, 5.634, 9.63]], "Zr": [[2.248, 2.863, 2.738], [8.623, 5.131, 9.849], [8.354, 1.292, 8.858], [5.657, 3.733, 8.362], [3.589, 6.025, 2.277], [7.972, 3.391, 5.676], [4.754, 1.394, 5.57], [6.505, 6.572, 4.117]]}}, "run_times": ["melt and quench on the learned potential PET-MAD-S 1.6, 3 runs (99 atoms): 5,628 to 5,799 s each on 4 vCPUs (Intel Xeon).", "r²SCAN+rVV10 relaxation in VASP, 6 runs (99 to 102 atoms): 320 to 523 s each on 16 vCPUs (AMD EPYC).", "r²SCAN response to a field in VASP, 4 runs (99 to 102 atoms): 550 to 1,236 s each on 16 vCPUs (AMD EPYC, Intel Xeon).", "r²SCAN+rVV10 force constants in VASP, 4 runs (99 to 102 atoms): 390 to 1,020 s each on 16 vCPUs (AMD EPYC, Intel Xeon).", "r²SCAN+rVV10 elastic constants in VASP, 6 runs (99 to 102 atoms): 519 to 881 s each on 16 vCPUs (AMD EPYC, Intel Xeon).", "HSE06 levels in VASP, 4 runs (99 to 102 atoms): 122 to 187 s each on 16 vCPUs (AMD EPYC).", "r²SCAN optical spectrum in VASP, 4 runs (99 to 102 atoms): 349 to 625 s each on 16 vCPUs (AMD EPYC).", "melt and quench on the learned potential PET-MAD-S 1.6 (with VASP's single points, to correct its pressure), 3 runs (102 atoms): 7,954 to 7,985 s each on 4 vCPUs (AMD EPYC)."]}